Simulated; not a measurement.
{"fragment": "Cl", "formula": "Cl", "covered_by": "F*, 20 in the cell, or 12.7 a nm²", "face": "IrSi(011)", "about": "Part of a network of reactions for the thermal atomic layer deposition of IrSi on itself. The slab was cut from the crystal at rev-vdW-DF2's lattice (a = 5.556, b = 3.295, c = 6.265 Å), and is 7.4 Å thick, with its lowest 50% of atoms held and Si outermost. In rev-vdW-DF2 it had the lowest surface energy, by only 1 to 3%, of 38 endings of 9 low-index faces that aren't polar, each in its smallest cell, at chemical potentials midway between those of the film's equilibria with its two neighbouring solids. In rev-vdW-DF2's tests of this slab with Cl, CO and an adatom, a finer k-mesh than the energies' moved an energy of adsorption by up to 0.03 eV (1.6%), and more held layers by 0.07 eV (4.1%), where the percentages are of those energies' mean size.", "method": "Plane-wave PAW DFT in our DFT code. rev-vdW-DF2 made the structures and vibrations, from starts that learned potentials proposed, and r²SCAN+rVV10, optB88-vdW and RPBE are single points on those structures. optB88-vdW is close kin to rev-vdW-DF2, so their agreement shows little. RPBE has no dispersion, so it binds large fragments too weakly, to the slab and to each other. A star marks what is adsorbed. Energies are electronic, with no zero-point energy unless they say so. PET-MAD ran with D3 dispersion. The slab is Ir48Si48, with its lowest 48 atoms held, in a cell of 1.57 nm² by 22.5 Å, with a dipole correction. Its k-mesh is 2×2 shifted for structures and 2×2 shifted for energies, which are extrapolated from a Gaussian smearing of 0.2 eV. Each energy had a search for lower electronic states. rev-vdW-DF2's also tested for a magnet, and the other methods have spin only where it found one. In a bond or a structure the slab's atoms are marked (s) and the layer's (l), and z is from the slab's highest atom under the layer alone. Atoms count as bonded within 1.22 times the sum of their covalent radii plus 0.1 Å, and hollows of different stacking aren't told apart. Wavenumbers are with the slab held still, so by the reduced mass the stretch of a bond to one of its atoms is too low, by up to about half where that atom is much the lighter. The layer is held still too, so the stretch of a heavy atom's bond to one of its light atoms can be several times too low. The layer's copies are spectators, and whatever the equation names is added to them. Every structure has that same count, which stay whole on the slab but are arranged anew, and its energy is taken against the layer alone, as its own search arranged it, which needn't be the lowest way. What is added can squeeze the spectators into the rest of a small cell, which can cost more than on a wide face at this coverage. Only a metal atom that is added, bare or in a complex, may bond to spectators, and not if one of its ligands is their like. Any other bond to one counts as another species, and so as another step. Whether such a layer would form, or last at a process's temperature, isn't tested here.", "the_layer_alone_in_rev-vdW-DF2": {"copies_by_their_bonds": {"F to 1 Si": 14, "F to 1 Ir and 1 Si": 6}, "it_rebuilds_the_face": "It moves atoms of the slab by up to about 1.6 Å."}, "known_errors": ["Against 9 binding energies of H, O and small molecules on Ru, Rh and Ir, derived from measurements, the mean absolute error was 0.33 eV (29% of the mean size) in rev-vdW-DF2, 0.49 (43%) in r²SCAN+rVV10, 0.33 (29%) in optB88-vdW and 0.29 (25%) in RPBE. In rev-vdW-DF2, all of them were too strong. RPBE's error is mostly that of NH₃ and two alkanes, which it binds too weakly or not at all. In rev-vdW-DF2, 7 differences between them of over 0.2 eV (0.61 on average) were 25% off, and 100% had the right sign. So rev-vdW-DF2 missed our pass mark (0.2 eV and 25%, with differences under 50% off and 85% right in sign). Trends between faces are barely tested. No measured case had a halogen, a precursor or a large ligand, or was on Mo or a compound.", "That check is of clean faces. Among spectators only two values were checked, water's binding among O on Ru and CO's barrier to burning among O on Rh (with 0.44 of a layer, against the measured 0.5), and the mean absolute error was 0.18 eV (20% of the mean size) in rev-vdW-DF2, 0.33 (37%) in r²SCAN+rVV10, 0.18 (21%) in optB88-vdW and 0.27 (30%) in RPBE. These are too few for a pass.", "A lower arrangement may exist. A fragment that is no step's reactant has seldom had such a start.", "Of 161 random states and tops on covered faces, a search twice as long from another seed found one lower by over 0.1 eV for 29 (18%), by 1.12 eV at most, and only a higher one for 25. It found one for 1 of the 2 that had none.", "In 14 random cases with no spin in the narrower cells, VASP's r²SCAN+rVV10 gave the saddles' heights over their two ends within 0.008 eV of this program's on average (1.0% of their mean size), and 0.04 eV at worst."], "search": "The learned potential PET-MAD relaxed 116 starts, and then 64 changes to the lowest. Some were set aside, as one of the slab's atoms left its site (77 starts). Another learned potential relaxed the lowest again. DFT relaxed 3 of the proposed structures.", "reaction": "Cl(g) → Cl*", "its_energy_eV": {"clean": {"rev-vdW-DF2": -3.65, "r²SCAN+rVV10": -3.8, "optB88-vdW": -3.61, "RPBE": -3.3}}, "in_rev-vdW-DF2": {"bonded": "Cl to 1 Ir and 1 Si", "bonded_on_the_clean_face": "Cl to 1 Si", "bonds_to_the_slab_Å": {"Cl1–Si(s)": [2.2], "Cl1–Ir(s)": [2.44]}, "bader_charge_e": -0.52, "work_function_eV": {"the_layer_alone": 7.04, "with_it": 7.03}, "wavenumbers_cm-1": "152 237 269", "to_the_nearest_spectators_Å": ["Cl1–F(l) 2.87", "Cl1–F(l) 2.89", "Cl1–F(l) 3.00"]}, "doubts": ["Some of these results are doubtful; see the notes after them."], "notes_on_the_results": {"doubts": ["Cl*, with the layer, moves an atom of the slab by about 2.22 Å, so it doesn't simply lie on the face as that was cut.", "In rev-vdW-DF2 1 of 3 starts of Cl* didn't stay as they were. The lowest of those moved an atom of the surface by 2.7 Å, 0.77 eV below the given state, which may be short-lived.", "The layer itself may not last. In rev-vdW-DF2 a structure of it in which one of the slab's atoms left its site lay 0.42 eV lower, and was set aside."]}, "run_times": ["a search for a fragment's layers with the learned potential PET-MAD (120 atoms): 2,787 s on 16 vCPUs (AMD EPYC).", "anneals by molecular dynamics, and relaxations with a learned potential, and not DFT (116 atoms): 108 s on one shared H100.", "relaxations with a learned potential, and not DFT, 2 runs (116 to 117 atoms): 1 s each on one shared H100.", "rev-vdW-DF2 relaxation of a slab in our DFT code, 8 runs (116 to 117 atoms): 159 to 698 s each on 16 vCPUs (AMD EPYC, Intel Xeon).", "rev-vdW-DF2 single point on a slab in our DFT code, with a search for lower electronic states, 5 runs (116 to 117 atoms): 44 to 441 s each on 16 vCPUs (AMD EPYC, Intel Xeon).", "a search for a fragment's poses with the learned potential PET-MAD (97 atoms): 116 s on 16 vCPUs (Intel Xeon).", "a search for a fragment's poses among spectators with the learned potential PET-MAD (117 atoms): 1,332 s on 16 vCPUs (Intel Xeon).", "r²SCAN+rVV10 single point on a slab in our DFT code, with a search for lower electronic states, 3 runs (116 to 117 atoms): 199 to 334 s each on 16 vCPUs (AMD EPYC, Intel Xeon).", "optB88-vdW single point on a slab in our DFT code, with a search for lower electronic states, 3 runs (116 to 117 atoms): 25 to 59 s each on 16 vCPUs (AMD EPYC).", "RPBE single point on a slab in our DFT code, with a search for lower electronic states, 3 runs (116 to 117 atoms): 43 to 81 s each on 16 vCPUs (AMD EPYC, Intel Xeon).", "rev-vdW-DF2 force constants of an adsorbate by finite differences in our DFT code (117 atoms): 192 s on 16 vCPUs (AMD EPYC)."]}